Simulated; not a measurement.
{"formula": "KGaAsH", "space_group": "P3m1", "property": "effective masses", "method": {"name": "r²SCAN without spin–orbit coupling or phonons, as the bare bands' conductivity masses, averaged over each edge's carriers at 300 K", "program": "The DFT code and BoltzTraP2 26.3.1", "known_error": "In our tests against HSE06 with spin–orbit coupling, r²SCAN's mean masses were 8% off for the electrons of 12 semiconductors and 13% off for the holes of nine, which were mostly too light."}, "notes": ["A carrier's mass is the harmonic mean over directions.", "The distance to the next band is the least at one k-point, among the states within 0.1 eV of the edge.", "Spin–orbit coupling splits a degenerate valence top, and can make the holes' density-of-states mass lighter.", "The remaining notes are on the crystal's structure and ground state.", "The gap in r²SCAN is typically 20 to 30% too narrow, by our tests."], "structure": {"cell": {"a": 4.059, "c": 5.942}, "sites": [["K", "1a", 0, 0, 0], ["Ga", "1b", "1/3", "2/3", 0.4533], ["As", "1c", "2/3", "1/3", 0.5915], ["H", "1b", "1/3", "2/3", 0.1791]], "relaxed_in": "r²SCAN", "starting_structure": "a calculated one from the Alexandria database"}, "values": {"electron_mass_mₑ": 0.11, "electron_masses_by_direction_mₑ": {"in the ab plane": 0.083, "along c": 0.48}, "electron_density_of_states_mass_mₑ": 0.14, "effective_density_of_conduction_states_at_300_K_per_cm3": 1.3e+18, "conduction_bottom_at": "A", "distance_to_the_next_conduction_band_eV": 2.55, "hole_mass_mₑ": 0.5, "hole_masses_by_direction_mₑ": {"in the ab plane": 0.34, "along c": 25}, "hole_density_of_states_mass_mₑ": 1.8, "effective_density_of_valence_states_at_300_K_per_cm3": 6e+19, "valence_top_at": "A", "distance_to_the_next_valence_band_eV": 0.0}, "ground_state": {"method": "r²SCAN", "program": "dft", "energy_above_hull_meV_per_atom": 0, "magnetic_order": "none"}, "notes_on_the_results": {"notes": ["Two bands meet at the valence top, to within 5 meV."]}, "run_times": {"this_property": ["r²SCAN single point with band energies, 6 runs (4 atoms, 144 k-points): from 8 s (bands at 80 k-points) to 12 s (bands at 9 k-points) on 4 vCPUs (Intel Xeon), summing to 61 s.", "BoltzTraP2, band interpolation and Boltzmann transport (4 atoms, 4 bands, 399 irreducible k-points): 39 s on 4 vCPUs (Intel Xeon).", "Together these used 6.7 vCPU-minutes."]}}